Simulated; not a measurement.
{"material": "VNi₃ on Ge(001)", "family": "metallic compounds on silicon and germanium", "design": {"semiconductor": "Ge", "face": "(001)", "contact": "VNi3"}, "name": "VNi₃ on Ge(001)", "semiconductor": "Ge", "semiconductor_face": "(001)", "contact": "VNi3", "contact_structure": "relaxed from COD 1537762", "contact_space_group": "I4/mmm", "spin": "none, so any magnetic order is left out", "terminating_element": null, "segregated_element": null, "method": "Periodic cells of alternating semiconductor and contact, each with two interfaces and its own orientation of the contact, which takes the strain. The learned potential PET-MAD chose each cell's endings and arrangement. Our DFT code then relaxed all but the semiconductor's middle in r²SCAN (PAW, 480 eV). A barrier joins r²SCAN's Fermi level to the bulk's HSE06 band edges through the electrostatic potential in that middle, with spin–orbit coupling in the valence edge. It and the interface energy are means of the cell's two interfaces. The interface energy is against the bulk semiconductor and the strained contact, whose strain energy is the learned potential's, at the chemical potentials given, which are in the middle of any range that is left free, and against the pure element for any added atoms. That with no reservoir has each cell at the potentials that favour it least, of those that the two crystals allow. A relaxation has settled once its forces are under 0.12 eV/Å and the next step promises under 0.03 eV, or once they are under 0.35 eV/Å and two steps have gained under 0.03 eV.", "check_against_measurements": {"summary": "This method failed its comparison with measurements on such contacts. Against published barriers of 12 compound contacts on Si and Ge, half of them sputtered nitrides and most with one reading, it was 0.30 eV off (root mean square). The difference between two contacts was 0.36 eV off, which is worse than the 0.26 eV of predicting none, and had the right sign in only 7 of 18 pairs that differ by 0.2 eV or more. Three of the nitrides, including the worst miss, had an amorphous layer at the interface, which the calculation lacks, but it fails without them too. SiGe and interface energies are unchecked. So these values are this method's, and aren't known to be a real contact's.", "properties": {}}, "known_limit": "In the comparison with measurements, six of the seven contacts on Ge whose electron barriers were calculated under 0.35 eV measure 0.49 to 0.60 eV. So a low calculated electron barrier on Ge, or a high one for holes, is probably not a real contact's.", "notes": ["every interface is clean and at 0 K; the search lets the outer 3 to 4 Å of each crystal mix, which for a reactive metal can take up most or all of the contact, as that may be only 11 Å thick", "the search is short and can miss the lowest arrangement, and the barriers have no image lowering or band bending", "the k-mesh is shifted to leave out the zone's centre, so states at a band's very edge aren't sampled; a negative barrier means that the Fermi level lies in the band, and its size is rough", "VASP supplied the band edges' small steps from the k-mesh to the true extrema, and the spin–orbit shift"], "electron_barrier_eV": 0.56, "hole_barrier_eV": 0.09, "hse06_band_gap_eV": 0.65, "interface_energy_J_per_m2": 0.57, "interface_energy_with_no_reservoir_J_per_m2": 0.78, "values_are": "means over the cells", "cells_without_a_result": 0, "barrier_standard_error_eV": 0.1, "barrier_standard_error_is": "from the 0.14 eV by which such a contact's cells usually scatter", "chemical_potentials_against_the_elements_eV": {"Ge": 0.0, "V": -0.45, "Ni": -0.15}, "cells": [{"contact_face": "(101)", "contact_strains_percent": [1.1, -1.4], "area_angstrom2": 96.6, "formula": "Ge97Ni99V28", "electron_barrier_eV": 0.58, "hole_barrier_eV": 0.07, "interface_energy_J_per_m2": 0.57, "k_mesh": [4, 2, 1], "largest_force_eV_per_angstrom": 0.063, "relaxation_settled": true, "thickest_mixed_layer_angstrom": 1.1, "contact_atoms": 127, "contact_atoms_over_3.6_angstrom_from_the_semiconductors": 71, "structure_from_the_learned_potential": {"lattice_angstrom": [[-8.027, 0.0, 0.0], [-4.013, -12.04, 0.0], [-2.432, 2.037, 36.499]], "species": ["Ni", "Ni", "Ni", "Ni", "Ni", "Ni", "Ni", "V", "V", "V", "V", "V", "V", "V", "Ni", "Ni", "Ni", "Ni", "Ni", "Ni", "Ni", "Ni", "Ni", "Ni", "Ni", "Ni", "Ni", "Ni", "Ni", "Ni", "Ni", "Ni", "Ni", "Ni", "Ni", "Ge", "Ge", "Ge", "Ge", "Ge", "Ge", "Ge", "Ni", "Ge", "Ge", "Ge", "Ge", "Ge", "Ge", "Ge", "Ge", "Ge", "Ge", "Ge", "Ge", "Ge", "Ge", "Ge", "Ge", "Ge", "Ge", "Ge", "Ge", "Ge", "Ge", "Ge", "Ge", "Ge", "Ge", "Ge", "Ge", "Ge", "Ge", "Ge", "Ge", "Ge", "Ge", "Ge", "Ge", "Ge", "Ge", "Ge", "Ge", "Ge", "Ge", "Ge", "Ge", "Ge", "Ge", "Ge", "Ge", "Ge", "Ge", "Ge", "Ge", "Ge", "Ge", "Ge", "Ge", "Ge", "Ge", "Ge", "Ge", "Ge", "Ge", "Ge", "Ge", "Ge", "Ge", "Ge", "Ge", "Ge", "Ge", "Ge", "Ge", "Ge", "Ge", "Ge", "Ge", "Ge", "Ge", "Ge", "Ge", "Ge", "Ge", "Ge", "Ge", "Ge", "Ge", "Ge", "Ge", "Ge", "Ge", "Ni", "Ni", "Ni", "Ni", "Ni", "Ni", "Ni", "Ni", "Ni", "Ni", "Ni", "Ni", "Ni", "Ni", "V", "V", "V", "V", "V", "V", "V", "Ni", "Ni", "Ni", "Ni", "Ni", "Ni", "Ni", "Ni", "Ni", "Ni", "Ni", "Ni", "Ni", "Ni", "Ni", "Ni", "Ni", "Ni", "Ni", "Ni", "Ni", "V", "V", "V", "V", "V", "V", "V", "Ni", "Ni", "Ni", "Ni", "Ni", "Ni", "Ni", "Ni", "Ni", "Ni", "Ni", "Ni", "Ni", "Ni", "Ni", "Ni", "Ni", "Ni", "Ni", "Ni", "Ni", "V", "V", "V", "V", "V", "V", "V", "Ni", "Ni", "Ni", "Ni", "Ni", "Ni", "Ni", "Ni", "Ni", "Ni", "Ni", "Ni", "Ni", "Ni"], "cartesian_positions_angstrom": [[-0.23, -0.282, -15.315], [-8.256, -3.716, -15.315], [-4.231, -5.439, -15.315], [-8.245, -10.599, -15.314], [-8.251, -7.156, -15.311], [-4.238, -8.882, -15.311], [-4.241, -1.999, -15.309], [-9.872, -8.883, -14.512], [-5.859, -7.157, -14.513], [-5.864, -0.274, -14.514], [-5.864, -3.726, -14.514], [-1.844, -2.0, -14.503], [-1.838, -5.427, -14.488], [-5.851, -10.612, -14.487], [-7.463, -5.428, -13.761], [-11.476, -10.611, -13.761], [-3.428, -3.716, -13.762], [-7.474, -2.0, -13.763], [-3.428, -0.284, -13.762], [-3.434, -7.166, -13.754], [-7.448, -8.874, -13.755], [-5.143, -1.999, -12.969], [-5.106, -5.447, -12.957], [-9.119, -10.59, -12.955], [-9.128, -7.168, -12.941], [-5.114, -8.868, -12.942], [-9.102, -3.677, -12.903], [-1.075, -0.32, -12.903], [-6.688, -3.75, -12.081], [-6.686, -0.249, -12.08], [-10.747, -8.912, -12.063], [-6.733, -7.127, -12.062], [-2.748, -1.999, -12.054], [-2.723, -5.414, -12.048], [-6.736, -10.624, -12.047], [-4.279, -3.7, -11.496], [-4.279, -0.3, -11.495], [-8.218, -8.888, -11.459], [-8.278, -5.445, -11.456], [-4.204, -7.15, -11.459], [-4.266, -10.594, -11.459], [-8.05, -1.999, -11.338], [-5.735, -2.002, -10.401], [-10.083, -9.88, -9.952], [-6.065, -6.165, -9.948], [-2.029, -2.003, -9.855], [-2.121, -5.886, -9.823], [-6.131, -10.162, -9.821], [-5.942, -3.826, -8.835], [-5.939, -0.176, -8.837], [-10.076, -7.942, -8.447], [-6.065, -8.104, -8.445], [-1.999, -3.945, -8.383], [-1.999, -0.062, -8.381], [-7.897, -0.024, -7.182], [-7.9, -3.984, -7.18], [-4.085, -3.988, -7.128], [-4.085, -0.019, -7.127], [-4.05, -8.019, -7.04], [-8.065, -8.028, -7.039], [-8.006, -5.977, -5.693], [-7.994, -2.003, -5.704], [-4.032, -5.984, -5.674], [-4.036, -2.004, -5.678], [-8.046, -10.063, -5.674], [-3.993, -10.071, -5.694], [-6.02, -10.033, -4.257], [-6.02, -6.02, -4.257], [-10.033, -10.033, -4.257], [-2.007, -6.02, -4.257], [-2.007, -2.007, -4.257], [-6.02, -2.007, -4.257], [-6.02, -8.027, -2.838], [-6.02, -4.013, -2.838], [-10.033, -8.027, -2.838], [-2.007, -4.013, -2.838], [-2.007, 0.0, -2.838], [-6.02, 0.0, -2.838], [-4.013, -12.04, -1.419], [-4.013, -8.027, -1.419], [-8.027, -12.04, -1.419], [-8.027, -8.027, -1.419], [-8.027, -4.013, -1.419], [-4.013, -4.013, -1.419], [-4.013, -10.033, 0.0], [-4.013, -6.02, 0.0], [-8.027, -10.033, 0.0], [-8.027, -6.02, 0.0], [-8.027, -2.007, 0.0], [-4.013, -2.007, 0.0], [-6.02, -2.007, 1.419], [-10.033, -10.033, 1.419], [-2.007, -2.007, 1.419], [-6.02, -10.033, 1.419], [-6.02, -6.02, 1.419], [-2.007, -6.02, 1.419], [-6.02, 0.0, 2.838], [-10.033, -8.027, 2.838], [-2.007, 0.0, 2.838], [-6.02, -8.027, 2.838], [-6.02, -4.013, 2.838], [-2.007, -4.013, 2.838], [-4.013, -4.013, 4.257], [-8.027, -12.04, 4.257], [-8.027, -4.013, 4.257], [-4.013, -12.04, 4.257], [-4.013, -8.027, 4.257], [-8.027, -8.027, 4.257], [-3.99, -2.005, 5.688], [-8.009, -10.037, 5.692], [-8.06, -2.014, 5.703], [-4.06, -10.029, 5.713], [-4.002, -6.012, 5.673], [-8.016, -6.028, 5.672], [-6.015, -1.977, 7.059], [-10.034, -10.068, 7.059], [-10.02, -6.099, 7.086], [-6.008, -5.947, 7.087], [-2.025, -2.035, 7.206], [-6.055, -10.022, 7.234], [-5.979, -0.0, 8.52], [-10.018, -8.123, 8.532], [-6.009, -3.918, 8.535], [-2.047, -4.175, 8.594], [-6.075, -7.863, 8.61], [-2.176, -0.03, 8.786], [-11.952, -12.004, 10.125], [-3.951, -8.529, 10.127], [-7.966, -3.44, 10.128], [-3.964, -5.045, 10.146], [-7.98, -6.923, 10.152], [-3.995, -1.622, 10.198], [-8.005, -10.329, 10.208], [-5.628, -10.336, 10.872], [-1.614, -1.614, 10.868], [-5.605, -6.891, 10.842], [-9.614, -5.08, 10.841], [-5.595, -3.41, 10.842], [-9.608, -8.557, 10.847], [-9.616, -11.997, 10.877], [-11.315, -10.27, 11.717], [-7.299, -1.697, 11.719], [-3.272, -6.811, 11.733], [-7.282, -5.155, 11.738], [-3.267, -3.362, 11.782], [-7.282, -8.598, 11.793], [-7.294, -11.999, 11.842], [-4.921, -8.579, 12.572], [-8.934, -3.387, 12.571], [-4.915, -12.001, 12.591], [-4.919, -5.136, 12.575], [-8.934, -6.831, 12.579], [-4.932, -1.689, 12.615], [-8.948, -10.278, 12.622], [-10.517, -8.554, 13.304], [-6.502, -3.411, 13.303], [-10.522, -12.003, 13.311], [-2.484, -5.116, 13.314], [-6.496, -6.848, 13.319], [-2.484, -1.681, 13.355], [-6.498, -10.283, 13.359], [-8.119, -1.686, 14.115], [-4.108, -6.842, 14.109], [-8.122, -5.119, 14.11], [-4.105, -10.277, 14.116], [-4.113, -3.408, 14.127], [-8.127, -8.554, 14.132], [-8.133, -12.002, 14.155], [-5.745, -1.688, 14.912], [-1.72, -3.407, 14.908], [-5.738, -5.125, 14.901], [-9.752, -6.838, 14.902], [-5.732, -8.557, 14.91], [-9.759, -10.278, 14.914], [-5.731, -12.003, 14.918], [-3.34, -1.688, 15.702], [-7.353, -3.408, 15.69], [-3.339, -5.124, 15.69], [-7.353, -6.84, 15.691], [-3.34, -8.556, 15.69], [-7.354, -10.278, 15.703], [-11.368, -12.003, 15.694], [-8.979, -12.003, 16.486], [-0.944, -1.687, 16.477], [-4.961, -3.407, 16.478], [-8.972, -5.125, 16.475], [-4.958, -6.84, 16.475], [-8.975, -8.558, 16.48], [-4.958, -10.28, 16.477], [-6.591, -1.685, 17.266], [-2.575, -3.405, 17.266], [-6.589, -5.123, 17.264], [-2.576, -6.839, 17.264], [-6.588, -8.557, 17.267], [-10.605, -10.279, 17.266], [-6.589, -12.002, 17.267], [-4.199, -1.685, 18.05], [-8.212, -3.405, 18.05], [-4.198, -5.123, 18.051], [-8.211, -6.841, 18.052], [-4.199, -8.559, 18.05], [-8.213, -10.28, 18.051], [-4.199, -12.002, 18.05], [-1.806, -1.684, 18.839], [-5.819, -3.405, 18.841], [-1.805, -5.125, 18.843], [-5.818, -6.84, 18.843], [-9.832, -8.561, 18.841], [-5.82, -10.282, 18.838], [-9.834, -12.003, 18.842], [-7.44, -12.003, 19.617], [-7.44, -1.684, 19.62], [-3.427, -3.403, 19.622], [-7.438, -5.124, 19.621], [-3.425, -6.842, 19.621], [-7.44, -8.563, 19.622], [-11.453, -10.282, 19.62], [-5.052, -1.682, 20.401], [-9.066, -3.401, 20.407], [-5.05, -5.12, 20.411], [-9.063, -6.843, 20.411], [-5.053, -8.562, 20.408], [-9.065, -10.281, 20.401], [-5.054, -12.002, 20.409]]}, "structure_relaxed_in_r2scan": {"lattice_angstrom": [[-8.027, 0.0, 0.0], [-4.013, -12.04, 0.0], [-2.401, 2.034, 36.492]], "species": ["Ni", "Ni", "Ni", "Ni", "Ni", "Ni", "Ni", "V", "V", "V", "V", "V", "V", "V", "Ni", "Ni", "Ni", "Ni", "Ni", "Ni", "Ni", "Ni", "Ni", "Ni", "Ni", "Ni", "Ni", "Ni", "Ni", "Ni", "Ni", "Ni", "Ni", "Ni", "Ni", "Ge", "Ge", "Ge", "Ge", "Ge", "Ge", "Ge", "Ni", "Ge", "Ge", "Ge", "Ge", "Ge", "Ge", "Ge", "Ge", "Ge", "Ge", "Ge", "Ge", "Ge", "Ge", "Ge", "Ge", "Ge", "Ge", "Ge", "Ge", "Ge", "Ge", "Ge", "Ge", "Ge", "Ge", "Ge", "Ge", "Ge", "Ge", "Ge", "Ge", "Ge", "Ge", "Ge", "Ge", "Ge", "Ge", "Ge", "Ge", "Ge", "Ge", "Ge", "Ge", "Ge", "Ge", "Ge", "Ge", "Ge", "Ge", "Ge", "Ge", "Ge", "Ge", "Ge", "Ge", "Ge", "Ge", "Ge", "Ge", "Ge", "Ge", "Ge", "Ge", "Ge", "Ge", "Ge", "Ge", "Ge", "Ge", "Ge", "Ge", "Ge", "Ge", "Ge", "Ge", "Ge", "Ge", "Ge", "Ge", "Ge", "Ge", "Ge", "Ge", "Ge", "Ge", "Ge", "Ge", "Ge", "Ge", "Ni", "Ni", "Ni", "Ni", "Ni", "Ni", "Ni", "Ni", "Ni", "Ni", "Ni", "Ni", "Ni", "Ni", "V", "V", "V", "V", "V", "V", "V", "Ni", "Ni", "Ni", "Ni", "Ni", "Ni", "Ni", "Ni", "Ni", "Ni", "Ni", "Ni", "Ni", "Ni", "Ni", "Ni", "Ni", "Ni", "Ni", "Ni", "Ni", "V", "V", "V", "V", "V", "V", "V", "Ni", "Ni", "Ni", "Ni", "Ni", "Ni", "Ni", "Ni", "Ni", "Ni", "Ni", "Ni", "Ni", "Ni", "Ni", "Ni", "Ni", "Ni", "Ni", "Ni", "Ni", "V", "V", "V", "V", "V", "V", "V", "Ni", "Ni", "Ni", "Ni", "Ni", "Ni", "Ni", "Ni", "Ni", "Ni", "Ni", "Ni", "Ni", "Ni"], "cartesian_positions_angstrom": [[-0.246, -0.28, -15.302], [-8.273, -3.717, -15.304], [-4.245, -5.439, -15.302], [-8.258, -10.598, -15.302], [-8.27, -7.156, -15.293], [-4.257, -8.881, -15.292], [-4.253, -1.998, -15.299], [-9.882, -8.881, -14.495], [-5.869, -7.158, -14.494], [-5.868, -0.268, -14.496], [-5.869, -3.728, -14.495], [-1.85, -1.997, -14.482], [-1.847, -5.422, -14.465], [-5.86, -10.614, -14.463], [-7.463, -5.424, -13.75], [-11.477, -10.615, -13.75], [-3.418, -3.712, -13.773], [-7.471, -1.998, -13.755], [-3.417, -0.283, -13.772], [-3.437, -7.17, -13.746], [-7.449, -8.867, -13.745], [-5.162, -1.996, -12.985], [-5.123, -5.449, -12.972], [-9.135, -10.589, -12.971], [-9.149, -7.168, -12.929], [-5.136, -8.869, -12.926], [-9.117, -3.671, -12.896], [-1.089, -0.327, -12.893], [-6.681, -3.736, -12.07], [-6.681, -0.261, -12.068], [-10.751, -8.93, -12.04], [-6.738, -7.108, -12.04], [-2.788, -2.0, -12.041], [-2.751, -5.414, -12.033], [-6.765, -10.624, -12.03], [-4.284, -3.695, -11.52], [-4.283, -0.303, -11.516], [-8.205, -8.867, -11.434], [-8.268, -5.421, -11.434], [-4.19, -7.171, -11.43], [-4.256, -10.617, -11.432], [-8.036, -1.999, -11.314], [-5.734, -2.002, -10.397], [-10.112, -9.865, -9.926], [-6.092, -6.185, -9.922], [-2.01, -2.005, -9.861], [-2.118, -5.876, -9.821], [-6.127, -10.174, -9.816], [-5.945, -3.838, -8.841], [-5.947, -0.169, -8.839], [-10.078, -7.933, -8.444], [-6.066, -8.117, -8.444], [-1.992, -3.939, -8.383], [-1.993, -0.072, -8.381], [-7.891, -0.022, -7.178], [-7.89, -3.99, -7.181], [-4.089, -3.992, -7.131], [-4.09, -0.019, -7.13], [-4.052, -8.02, -7.034], [-8.065, -8.03, -7.035], [-8.002, -5.979, -5.694], [-7.991, -2.007, -5.706], [-4.035, -5.986, -5.674], [-4.04, -2.006, -5.679], [-8.049, -10.064, -5.675], [-3.989, -10.072, -5.694], [-6.02, -10.033, -4.257], [-6.02, -6.02, -4.257], [-10.033, -10.033, -4.257], [-2.007, -6.02, -4.257], [-2.007, -2.007, -4.257], [-6.02, -2.007, -4.257], [-6.02, -8.027, -2.838], [-6.02, -4.013, -2.838], [-10.033, -8.027, -2.838], [-2.007, -4.013, -2.838], [-2.007, 0.0, -2.838], [-6.02, 0.0, -2.838], [-4.013, -12.04, -1.419], [-4.013, -8.027, -1.419], [-8.027, -12.04, -1.419], [-8.027, -8.027, -1.419], [-8.027, -4.013, -1.419], [-4.013, -4.013, -1.419], [-4.013, -10.033, 0.0], [-4.013, -6.02, 0.0], [-8.027, -10.033, 0.0], [-8.027, -6.02, 0.0], [-8.027, -2.007, 0.0], [-4.013, -2.007, 0.0], [-6.02, -2.007, 1.419], [-10.033, -10.033, 1.419], [-2.007, -2.007, 1.419], [-6.02, -10.033, 1.419], [-6.02, -6.02, 1.419], [-2.007, -6.02, 1.419], [-6.02, 0.0, 2.838], [-10.033, -8.027, 2.838], [-2.007, 0.0, 2.838], [-6.02, -8.027, 2.838], [-6.02, -4.013, 2.838], [-2.007, -4.013, 2.838], [-4.013, -4.013, 4.257], [-8.027, -12.04, 4.257], [-8.027, -4.013, 4.257], [-4.013, -12.04, 4.257], [-4.013, -8.027, 4.257], [-8.027, -8.027, 4.257], [-3.975, -2.002, 5.684], [-7.988, -10.037, 5.685], [-8.051, -2.018, 5.694], [-4.044, -10.024, 5.697], [-4.0, -6.008, 5.673], [-8.012, -6.031, 5.673], [-6.003, -1.978, 7.058], [-10.018, -10.057, 7.055], [-10.016, -6.078, 7.097], [-6.003, -5.962, 7.104], [-2.009, -2.014, 7.205], [-6.029, -10.029, 7.219], [-5.98, 0.005, 8.514], [-10.017, -8.106, 8.536], [-6.003, -3.927, 8.54], [-2.044, -4.138, 8.604], [-6.068, -7.898, 8.62], [-2.15, -0.013, 8.758], [-11.955, -12.004, 10.113], [-3.971, -8.532, 10.11], [-7.984, -3.442, 10.111], [-3.99, -5.027, 10.128], [-8.01, -6.939, 10.13], [-4.013, -1.608, 10.158], [-8.021, -10.34, 10.159], [-5.654, -10.382, 10.901], [-1.639, -1.57, 10.893], [-5.632, -6.911, 10.866], [-9.64, -5.063, 10.863], [-5.612, -3.404, 10.873], [-9.628, -8.568, 10.875], [-9.63, -11.998, 10.893], [-11.328, -10.268, 11.711], [-7.313, -1.7, 11.711], [-3.285, -6.802, 11.727], [-7.296, -5.166, 11.735], [-3.28, -3.343, 11.786], [-7.297, -8.617, 11.797], [-7.328, -11.998, 11.864], [-4.926, -8.59, 12.567], [-8.938, -3.375, 12.564], [-4.922, -12.001, 12.6], [-4.917, -5.139, 12.566], [-8.93, -6.828, 12.569], [-4.932, -1.687, 12.604], [-8.947, -10.276, 12.608], [-10.533, -8.552, 13.293], [-6.517, -3.411, 13.293], [-10.537, -12.002, 13.304], [-2.495, -5.114, 13.299], [-6.508, -6.85, 13.306], [-2.495, -1.679, 13.352], [-6.509, -10.285, 13.358], [-8.126, -1.687, 14.118], [-4.118, -6.842, 14.111], [-8.131, -5.121, 14.111], [-4.113, -10.278, 14.12], [-4.122, -3.407, 14.136], [-8.136, -8.556, 14.142], [-8.145, -12.003, 14.176], [-5.756, -1.689, 14.908], [-1.727, -3.408, 14.9], [-5.746, -5.126, 14.892], [-9.761, -6.837, 14.893], [-5.738, -8.556, 14.902], [-9.77, -10.276, 14.911], [-5.736, -12.002, 14.914], [-3.348, -1.688, 15.711], [-7.361, -3.409, 15.7], [-3.346, -5.124, 15.697], [-7.36, -6.838, 15.699], [-3.348, -8.553, 15.7], [-7.362, -10.276, 15.712], [-11.375, -12.002, 15.703], [-8.988, -12.004, 16.487], [-0.951, -1.687, 16.477], [-4.968, -3.409, 16.475], [-8.977, -5.125, 16.471], [-4.964, -6.839, 16.472], [-8.982, -8.555, 16.477], [-4.964, -10.278, 16.479], [-6.594, -1.686, 17.265], [-2.578, -3.409, 17.26], [-6.592, -5.125, 17.258], [-2.579, -6.838, 17.259], [-6.592, -8.556, 17.262], [-10.607, -10.278, 17.266], [-6.594, -12.002, 17.261], [-4.199, -1.687, 18.052], [-8.213, -3.406, 18.055], [-4.2, -5.124, 18.058], [-8.212, -6.84, 18.057], [-4.199, -8.558, 18.056], [-8.212, -10.278, 18.051], [-4.201, -12.003, 18.054], [-1.802, -1.683, 18.844], [-5.814, -3.407, 18.843], [-1.8, -5.126, 18.849], [-5.815, -6.84, 18.848], [-9.827, -8.559, 18.844], [-5.816, -10.282, 18.845], [-9.828, -12.003, 18.845], [-7.432, -12.002, 19.616], [-7.431, -1.684, 19.623], [-3.418, -3.404, 19.622], [-7.43, -5.124, 19.622], [-3.417, -6.841, 19.621], [-7.431, -8.562, 19.623], [-11.444, -10.281, 19.623], [-5.038, -1.687, 20.392], [-9.058, -3.403, 20.409], [-5.039, -5.122, 20.416], [-9.052, -6.843, 20.413], [-5.045, -8.56, 20.411], [-9.052, -10.279, 20.391], [-5.046, -12.003, 20.41]]}}, {"contact_face": "(001)", "contact_strains_percent": [2.9, 2.9], "area_angstrom2": 64.4, "formula": "Ge67Ni73V20", "electron_barrier_eV": 0.54, "hole_barrier_eV": 0.11, "interface_energy_J_per_m2": 0.57, "k_mesh": [4, 4, 1], "largest_force_eV_per_angstrom": 0.043, "relaxation_settled": true, "thickest_mixed_layer_angstrom": 0.5, "contact_atoms": 93, "contact_atoms_over_3.6_angstrom_from_the_semiconductors": 60, "structure_from_the_learned_potential": {"lattice_angstrom": [[8.027, 0.0, 0.0], [0.0, 8.027, 0.0], [0.801, -0.165, 39.616]], "species": ["Ni", "Ni", "Ni", "Ni", "V", "V", "V", "V", "V", "Ni", "Ni", "Ni", "Ni", "Ni", "Ni", "Ni", "Ni", "Ni", "Ni", "Ni", "Ge", "Ge", "Ge", "Ge", "Ge", "Ni", "Ge", "Ge", "Ge", "Ge", "Ge", "Ge", "Ge", "Ge", "Ge", "Ge", "Ge", "Ge", "Ge", "Ge", "Ge", "Ge", "Ge", "Ge", "Ge", "Ge", "Ge", "Ge", "Ge", "Ge", "Ge", "Ge", "Ge", "Ge", "Ge", "Ge", "Ge", "Ge", "Ge", "Ge", "Ge", "Ge", "Ge", "Ge", "Ge", "Ge", "Ge", "Ge", "Ge", "Ge", "Ge", "Ge", "Ge", "Ge", "Ge", "Ge", "Ge", "Ge", "Ge", "Ge", "Ge", "Ge", "Ni", "Ge", "Ge", "Ni", "Ge", "Ge", "Ge", "Ge", "Ni", "Ni", "Ni", "Ni", "Ni", "Ni", "Ni", "Ni", "Ni", "Ni", "Ni", "V", "V", "Ni", "Ni", "V", "V", "Ni", "V", "Ni", "Ni", "Ni", "Ni", "Ni", "Ni", "Ni", "Ni", "Ni", "Ni", "Ni", "V", "V", "V", "V", "V", "Ni", "Ni", "Ni", "Ni", "Ni", "Ni", "Ni", "Ni", "Ni", "Ni", "Ni", "Ni", "Ni", "Ni", "Ni", "V", "V", "V", "V", "V", "Ni", "Ni", "Ni", "Ni", "Ni", "Ni", "Ni", "Ni", "Ni", "Ni", "Ni", "Ni", "Ni", "Ni", "Ni"], "cartesian_positions_angstrom": [[4.814, 4.421, -15.185], [3.219, 7.621, -15.184], [6.433, 1.186, -15.171], [1.601, 2.828, -15.171], [7.216, 3.631, -15.185], [0.816, 0.382, -15.185], [4.015, 2.006, -15.182], [5.64, 6.82, -15.182], [2.391, 5.22, -15.181], [8.03, 6.02, -15.16], [8.031, 2.007, -13.518], [4.015, 6.02, -13.511], [5.62, 2.836, -13.492], [2.412, 1.177, -13.488], [4.856, 0.38, -13.474], [3.175, 3.632, -13.473], [6.419, 5.218, -13.463], [1.613, 6.823, -13.461], [0.767, 4.441, -13.41], [7.267, 7.598, -13.411], [6.497, 1.257, -11.972], [1.537, 2.757, -11.968], [4.72, 4.421, -11.907], [3.317, 7.616, -11.903], [8.034, 6.02, -11.751], [4.019, 2.007, -11.564], [6.052, 5.729, -10.159], [1.986, 6.318, -10.151], [2.502, 2.193, -9.787], [5.541, 1.824, -9.789], [2.184, 4.278, -8.573], [5.855, 7.768, -8.572], [6.166, 3.891, -8.543], [1.873, 0.133, -8.539], [0.144, 4.01, -7.144], [7.892, 8.036, -7.142], [4.141, 4.074, -7.094], [3.897, 7.974, -7.093], [4.014, 6.023, -5.637], [4.014, 2.01, -5.709], [0.002, 6.023, -5.706], [0.001, 2.01, -5.691], [6.02, 2.007, -4.257], [6.02, 6.02, -4.257], [2.007, 2.007, -4.257], [2.007, 6.02, -4.257], [6.02, 4.013, -2.838], [6.02, 8.027, -2.838], [2.007, 4.013, -2.838], [2.007, 8.027, -2.838], [0.0, 0.0, -1.419], [0.0, 4.013, -1.419], [4.013, 0.0, -1.419], [4.013, 4.013, -1.419], [0.0, 2.007, 0.0], [0.0, 6.02, 0.0], [4.013, 2.007, 0.0], [4.013, 6.02, 0.0], [2.007, 6.02, 1.419], [2.007, 2.007, 1.419], [6.02, 6.02, 1.419], [6.02, 2.007, 1.419], [2.007, 8.027, 2.838], [2.007, 4.013, 2.838], [6.02, 8.027, 2.838], [6.02, 4.013, 2.838], [4.013, 4.013, 4.257], [4.013, 0.0, 4.257], [8.027, 4.013, 4.257], [8.027, 0.0, 4.257], [3.957, 5.996, 5.683], [3.991, 2.031, 5.676], [8.026, 6.036, 5.659], [8.087, 1.982, 5.75], [6.012, 6.009, 7.03], [6.001, 1.946, 7.076], [1.941, 5.98, 7.161], [2.081, 2.062, 7.261], [5.986, 3.988, 8.4], [2.553, 7.975, 8.47], [5.684, 7.954, 8.55], [1.852, 4.092, 8.781], [4.083, 7.642, 10.265], [7.32, 1.062, 10.424], [0.008, 3.644, 10.557], [5.596, 4.2, 10.561], [3.317, 5.059, 10.646], [6.308, 6.511, 10.745], [1.714, 0.159, 10.774], [4.701, 1.937, 10.78], [8.016, 7.438, 12.217], [0.828, 1.887, 12.239], [2.43, 6.615, 12.297], [5.627, 0.243, 12.301], [1.614, 4.266, 12.312], [6.452, 2.622, 12.334], [7.26, 5.039, 12.343], [3.206, 1.055, 12.352], [4.791, 5.866, 12.387], [3.975, 3.476, 12.387], [1.578, 0.228, 13.99], [7.236, 1.032, 14.029], [0.816, 5.854, 14.036], [6.449, 6.668, 14.017], [0.017, 3.43, 14.026], [5.626, 4.248, 14.053], [2.393, 2.651, 14.052], [4.827, 1.84, 14.035], [4.013, 7.468, 14.061], [3.191, 5.062, 14.066], [4.826, 5.858, 15.77], [1.599, 4.25, 15.781], [6.429, 2.638, 15.769], [3.204, 1.039, 15.765], [8.031, 7.459, 15.771], [2.404, 6.669, 15.776], [7.23, 5.05, 15.768], [4.016, 3.444, 15.773], [0.803, 1.832, 15.772], [5.629, 0.236, 15.768], [4.817, 1.84, 17.502], [1.606, 0.237, 17.511], [6.426, 6.657, 17.506], [3.213, 5.055, 17.503], [8.026, 3.445, 17.507], [4.018, 7.464, 17.502], [0.805, 5.857, 17.509], [5.622, 4.249, 17.502], [2.41, 2.644, 17.504], [7.227, 1.038, 17.508], [5.62, 0.236, 19.237], [2.413, 6.658, 19.237], [7.224, 5.05, 19.238], [4.015, 3.446, 19.235], [0.804, 1.842, 19.238], [3.214, 1.04, 19.238], [8.028, 7.46, 19.24], [4.818, 5.854, 19.236], [1.608, 4.248, 19.237], [6.422, 2.643, 19.238], [5.618, 4.249, 20.97], [2.408, 2.644, 20.971], [7.227, 1.04, 20.972], [4.017, 7.461, 20.971], [0.805, 5.854, 20.964], [4.818, 1.843, 20.971], [1.61, 0.239, 20.97], [6.423, 6.659, 20.969], [3.214, 5.053, 20.968], [8.028, 3.446, 20.97], [6.423, 2.641, 22.707], [3.212, 1.041, 22.706], [8.033, 7.456, 22.7], [4.817, 5.854, 22.702], [1.603, 4.253, 22.7], [4.012, 3.447, 22.706], [0.804, 1.841, 22.711], [5.624, 0.236, 22.705], [2.409, 6.655, 22.697], [7.227, 5.054, 22.697]]}, "structure_relaxed_in_r2scan": {"lattice_angstrom": [[8.027, 0.0, 0.0], [0.0, 8.027, 0.0], [0.8, -0.17, 39.616]], "species": ["Ni", "Ni", "Ni", "Ni", "V", "V", "V", "V", "V", "Ni", "Ni", "Ni", "Ni", "Ni", "Ni", "Ni", "Ni", "Ni", "Ni", "Ni", "Ge", "Ge", "Ge", "Ge", "Ge", "Ni", "Ge", "Ge", "Ge", "Ge", "Ge", "Ge", "Ge", "Ge", "Ge", "Ge", "Ge", "Ge", "Ge", "Ge", "Ge", "Ge", "Ge", "Ge", "Ge", "Ge", "Ge", "Ge", "Ge", "Ge", "Ge", "Ge", "Ge", "Ge", "Ge", "Ge", "Ge", "Ge", "Ge", "Ge", "Ge", "Ge", "Ge", "Ge", "Ge", "Ge", "Ge", "Ge", "Ge", "Ge", "Ge", "Ge", "Ge", "Ge", "Ge", "Ge", "Ge", "Ge", "Ge", "Ge", "Ge", "Ge", "Ni", "Ge", "Ge", "Ni", "Ge", "Ge", "Ge", "Ge", "Ni", "Ni", "Ni", "Ni", "Ni", "Ni", "Ni", "Ni", "Ni", "Ni", "Ni", "V", "V", "Ni", "Ni", "V", "V", "Ni", "V", "Ni", "Ni", "Ni", "Ni", "Ni", "Ni", "Ni", "Ni", "Ni", "Ni", "Ni", "V", "V", "V", "V", "V", "Ni", "Ni", "Ni", "Ni", "Ni", "Ni", "Ni", "Ni", "Ni", "Ni", "Ni", "Ni", "Ni", "Ni", "Ni", "V", "V", "V", "V", "V", "Ni", "Ni", "Ni", "Ni", "Ni", "Ni", "Ni", "Ni", "Ni", "Ni", "Ni", "Ni", "Ni", "Ni", "Ni"], "cartesian_positions_angstrom": [[4.815, 4.425, -15.19], [3.222, 7.617, -15.19], [6.441, 1.189, -15.172], [1.596, 2.826, -15.172], [7.221, 3.627, -15.199], [0.815, 0.388, -15.199], [4.018, 2.008, -15.198], [5.637, 6.829, -15.188], [2.4, 5.213, -15.188], [8.032, 6.021, -15.164], [8.032, 2.008, -13.503], [4.018, 6.021, -13.509], [5.624, 2.841, -13.511], [2.413, 1.174, -13.511], [4.843, 0.389, -13.492], [3.194, 3.627, -13.492], [6.421, 5.22, -13.494], [1.616, 6.822, -13.494], [0.78, 4.438, -13.417], [7.257, 7.604, -13.417], [6.478, 1.247, -11.975], [1.56, 2.769, -11.976], [4.728, 4.423, -11.91], [3.309, 7.619, -11.91], [8.032, 6.022, -11.772], [4.018, 2.008, -11.554], [6.07, 5.742, -10.155], [1.967, 6.301, -10.155], [2.495, 2.156, -9.784], [5.541, 1.86, -9.784], [2.171, 4.251, -8.586], [5.863, 7.792, -8.585], [6.15, 3.916, -8.522], [1.884, 0.101, -8.522], [0.135, 4.013, -7.14], [7.899, 8.03, -7.14], [4.119, 4.071, -7.095], [3.914, 7.971, -7.094], [4.014, 6.021, -5.633], [4.014, 2.008, -5.715], [0.0, 6.021, -5.706], [0.0, 2.008, -5.693], [6.02, 2.007, -4.257], [6.02, 6.02, -4.257], [2.007, 2.007, -4.257], [2.007, 6.02, -4.257], [6.02, 4.013, -2.838], [6.02, 8.027, -2.838], [2.007, 4.013, -2.838], [2.007, 8.027, -2.838], [0.0, 0.0, -1.419], [0.0, 4.013, -1.419], [4.013, 0.0, -1.419], [4.013, 4.013, -1.419], [0.0, 2.007, 0.0], [0.0, 6.02, 0.0], [4.013, 2.007, 0.0], [4.013, 6.02, 0.0], [2.007, 6.02, 1.419], [2.007, 2.007, 1.419], [6.02, 6.02, 1.419], [6.02, 2.007, 1.419], [2.007, 8.027, 2.838], [2.007, 4.013, 2.838], [6.02, 8.027, 2.838], [6.02, 4.013, 2.838], [4.013, 4.013, 4.257], [4.013, 0.0, 4.257], [8.027, 4.013, 4.257], [8.027, 0.0, 4.257], [3.962, 6.002, 5.692], [3.996, 2.033, 5.662], [8.027, 6.036, 5.654], [8.094, 1.991, 5.744], [6.027, 6.031, 7.036], [6.004, 1.964, 7.05], [1.933, 5.98, 7.163], [2.097, 2.071, 7.255], [5.905, 4.001, 8.394], [2.541, 7.98, 8.471], [5.687, 7.999, 8.538], [1.852, 4.092, 8.795], [4.089, 7.619, 10.24], [7.296, 1.047, 10.427], [-0.001, 3.644, 10.57], [5.602, 4.195, 10.552], [3.342, 5.061, 10.622], [6.306, 6.503, 10.774], [1.722, 0.168, 10.787], [4.707, 1.925, 10.78], [8.014, 7.438, 12.228], [0.832, 1.888, 12.241], [2.433, 6.602, 12.304], [5.616, 0.233, 12.338], [1.62, 4.259, 12.312], [6.443, 2.624, 12.36], [7.26, 5.024, 12.362], [3.22, 1.046, 12.361], [4.786, 5.847, 12.418], [3.972, 3.467, 12.385], [1.575, 0.221, 13.989], [7.234, 1.024, 14.031], [0.819, 5.844, 14.039], [6.454, 6.656, 14.027], [0.03, 3.42, 14.029], [5.625, 4.236, 14.056], [2.395, 2.64, 14.048], [4.825, 1.84, 14.038], [4.012, 7.456, 14.067], [3.176, 5.046, 14.068], [4.821, 5.851, 15.765], [1.598, 4.241, 15.786], [6.434, 2.628, 15.766], [3.199, 1.034, 15.761], [8.035, 7.453, 15.768], [2.404, 6.667, 15.775], [7.23, 5.039, 15.764], [4.013, 3.439, 15.772], [0.803, 1.821, 15.77], [5.628, 0.229, 15.761], [4.817, 1.834, 17.498], [1.606, 0.232, 17.508], [6.428, 6.652, 17.5], [3.213, 5.048, 17.501], [8.026, 3.439, 17.506], [4.019, 7.459, 17.496], [0.803, 5.85, 17.504], [5.622, 4.24, 17.498], [2.409, 2.638, 17.501], [7.225, 1.029, 17.503], [5.62, 0.231, 19.235], [2.414, 6.654, 19.234], [7.223, 5.045, 19.235], [4.016, 3.442, 19.233], [0.804, 1.837, 19.238], [3.215, 1.036, 19.235], [8.028, 7.455, 19.238], [4.819, 5.85, 19.233], [1.608, 4.244, 19.234], [6.421, 2.636, 19.235], [5.618, 4.244, 20.962], [2.407, 2.641, 20.962], [7.228, 1.034, 20.964], [4.019, 7.456, 20.962], [0.806, 5.851, 20.957], [4.818, 1.838, 20.974], [1.609, 0.234, 20.972], [6.421, 6.651, 20.974], [3.215, 5.05, 20.972], [8.027, 3.441, 20.972], [6.424, 2.637, 22.709], [3.212, 1.038, 22.709], [8.031, 7.45, 22.697], [4.818, 5.851, 22.703], [1.605, 4.251, 22.697], [4.011, 3.441, 22.702], [0.805, 1.838, 22.707], [5.624, 0.234, 22.702], [2.406, 6.654, 22.699], [7.23, 5.047, 22.699]]}}], "notes_on_the_results": {"notes": ["the search could add or remove atoms at the chemical potentials given, as if from a reservoir, and the interface energy includes what that gained; had the two crystals been their only source, with pure elements left over, the same cells would give 0.78 J/m², or less if those elements reacted in turn"]}, "run_times": ["structure search with the learned potential PET-MAD, 2 runs (160 to 224 atoms): 818 to 1,382 s each on 16 vCPUs (AMD EPYC).", "r²SCAN relaxation in our DFT code (224 atoms): 343 s on 60 vCPUs (AMD EPYC).", "r²SCAN single point in our DFT code (224 atoms): 1,261 s on 60 vCPUs (Intel Xeon).", "r²SCAN relaxation in our DFT code (160 atoms): 228 s on 16 vCPUs (AMD EPYC).", "r²SCAN single point in our DFT code (160 atoms): 248 s on 60 vCPUs (Intel Xeon)."]}